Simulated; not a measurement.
{"formula": "CoPt2Zn", "space_group": "P4/mmm", "property": "magnetocrystalline anisotropy and orbital moments", "method": {"name": "r²SCAN with spin–orbit coupling, by second variation with a local stand-in for r²SCAN's exchange–correlation kernel in the spins' response", "program": "dft", "known_error": "On 20 ferromagnetic metals in our tests, given their measured structures and orders, it had the measured easy direction for 15 and the anisotropy constant within a factor of two for 10, but another order can reverse its sign."}, "notes": ["Orbital moments are means over a site's atoms, within atomic spheres, in second variation, and positive where parallel to the atom's spin.", "The finest k-mesh has 27,378 points, with 44 empty bands and a smearing of 0.1 eV.", "The anisotropy is for 0 K, and includes the dipolar energy. We haven't tested the orbital moments against measurements.", "The remaining notes are on the crystal's structure and ground state.", "r²SCAN puts the magnetic metals Cr, Fe and Co too low in energy beside many of their compounds, so one that has been made can seem unstable, most of all where that element is among its competing phases.", "r²SCAN can give a metal moments that are too large, or that the real one lacks, and can choose the wrong order."], "caution": "Some of these results are doubtful; see the notes after them.", "structure": {"cell": {"a": 2.77, "c": 7.187}, "sites": [["Co", "1a", 0, 0, 0], ["Pt", "2h", 0.5, 0.5, 0.2474], ["Zn", "1b", 0, 0, 0.5]], "relaxed_in": "r²SCAN", "starting_structure": "a calculated one from the Alexandria database"}, "values": {"anisotropy_constant_MJ_per_m3": -0.44, "anisotropy_energy_meV_per_magnetic_atom": -0.15, "easy_plane_at_right_angles_to": "c", "direction_is_clear_of_the_k_point_error": false, "spin_magnetisation_T": 0.53, "orbital_moments_μB": {"spins along c": {"Co": 0.096, "Pt": 0.037}, "spins along [110]": {"Co": 0.036, "Pt": 0.04}}}, "ground_state": {"method": "r²SCAN", "program": "dft", "energy_above_hull_meV_per_atom": 14, "magnetic_order": "ferromagnetic"}, "notes_on_the_results": {"notes": ["Spin–orbit coupling is added to the collinear state by second variation. In r²SCAN the spin moments within atomic spheres are Co 2.25, Pt 0.21 μB.", "The spins come out lying in the plane at right angles to c. Along c they cost 0.151 meV per magnetic atom more, so K = −0.44 MJ/m³, to within about 0.33 from the k-points and their smearing. K is too near its error, so which direction is easier isn't settled.", "In meV per magnetic atom, the energy along [110] less that along c is made of −0.090 from spin–orbit coupling in second variation and −0.062 from the dipolar fields of every atom's moment (without a sample's shape). Half the change in each element's spin–orbit energy is Co +0.602, Pt −0.990, Zn +0.051. That splits what two elements cause together equally between them, and would add up to the first part if second order were exact. Here the shares add up to −0.338, which is far from it, so they are at best a rough guide to which element causes the anisotropy.", "The anisotropy field 2|K|/M would be 2.06 T, but no field, magnetic hardness or energy product is given as a value, since K's sign isn't settled.", "The elements' parts add up to far more than the first part, as second order isn't enough, so second variation may be far off a self-consistent result."]}, "run_times": {"this_property": ["r²SCAN single point with force-theorem magnetic anisotropy (4 atoms, 1,014 k-points, spin-polarised): 45 s on 4 vCPUs (AMD EPYC).", "r²SCAN single point with force-theorem magnetic anisotropy, 2 runs (4 atoms, 1,014 k-points, spin-polarised): 37 s (8,112-point k-mesh for the non-self-consistent bands) and 79 s (27,378-point k-mesh for the non-self-consistent bands) on 16 vCPUs (AMD EPYC).", "pymatgen, Ewald sums of magnetic dipoles: 1 s on 4 vCPUs (AMD EPYC).", "Together these used 34 vCPU-minutes."]}}